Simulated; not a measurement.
{"formula": "Ba2Co4Ge3As", "space_group": "Amm2", "property": "magnetic ground state among collinear orders", "method": {"name": "r²SCAN", "program": "dft", "known_error": "On metals of V to Ni other than oxides and halides in our tests, it told rightly whether a magnet has a net moment or is an antiferromagnet in 82 of 96, made strong magnets' net moments 14% too large on average, and gave moments to 13 of 22 that have no magnetic order. Its competing phases and elements may have used any of our builds. Put on one zero, their energies agreed within 0.13 meV per atom in nine of ten, but about one magnetic run in fifty ended in another state."}, "notes": ["The moments are spins alone, and a site's is that within a sphere whose radius is about 0.4 of its atom's shortest bond.", "r²SCAN puts the magnetic metals Cr, Fe and Co too low in energy beside many of their compounds, so one that has been made can seem unstable, most of all where that element is among its competing phases.", "Plain r²SCAN's moments in the antiferromagnetic metals that we tested were about right where the measured ones are large, but 1 to 2 μB too high where those are about 2 μB or less. Plain r²SCAN also gives moments, small or large, to many metals that have no magnetic order."], "caution": "Some of these results are doubtful; see the notes after them.", "structure": {"cell": {"a": 5.71, "b": 5.773, "c": 12.304}, "sites": [["Ba", "2a", 0, 0, 0], ["Ba", "2b", 0.5, 0, 0.5016], ["Co", "8f", 0.2509, 0.247, 0.249], ["Ge", "2a", 0, 0, 0.3457], ["Ge", "2a", 0, 0, 0.655], ["Ge", "2b", 0.5, 0, 0.8432], ["As", "2b", 0.5, 0, 0.1529]], "relaxed_in": "r²SCAN", "starting_structure": "a calculated one, made by putting other elements into a structure from the Materials Project or the Crystallography Open Database and relaxing it with the learned potential PET-OMat"}, "values": {"magnetic_order": "antiferromagnetic", "kind_of_order_is_decided_in_this_method": true, "net_moment_μB_per_formula_unit": 0.0, "site_moments_μB": {"Co": [1.38, -1.38]}, "list_of_orders": [{"order": "the ground state's order (spins opposed in none of the Co–Co pairs at 2.85 Å, all of the bridged Co–Co pairs at 2.85 Å, none of the other Co–Co pairs at 2.86 Å and none of the Co–Co pairs at 6.15 Å)", "energy_meV_per_magnetic_atom": -79}, {"order": "spins opposed in all of the Co–Co pairs at 2.85 Å, none of the bridged Co–Co pairs at 2.85 Å, all of the other Co–Co pairs at 2.86 Å and none of the Co–Co pairs at 6.15 Å", "energy_meV_per_magnetic_atom": -76}, {"order": "spins opposed in none of the Co–Co pairs at 2.85 Å, all of the bridged Co–Co pairs at 2.85 Å, none of the other Co–Co pairs at 2.86 Å and all of the Co–Co pairs at 6.15 Å", "energy_meV_per_magnetic_atom": -76}, {"order": "parallel spins (0.3 μB on Co)", "energy_meV_per_magnetic_atom": 0}]}, "ground_state": {"method": "r²SCAN", "program": "dft", "energy_above_hull_meV_per_atom": 71}, "notes_on_the_results": {"notes": ["By their coarse meshes of k-points, the list's energies can be several meV off.", "Spins are opposed in 1/3 of the Co–Co pairs at 2.85 Å and in all at 2.92 Å. The spins form alternating (010) layers, 2.9 Å apart.", "This is the lowest state found from 29 collinear starts. The list's distances and energies, per Co, are from rougher runs with fewer k-points, on one structure close to the final one. With the two compared states relaxed and with the full k-points, this state lies 29 meV per Co below the state without moments. The list leaves out further states, from −24 up."]}}